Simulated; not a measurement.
{"step": "SiCl2* → SiCl* + Cl*", "face": "Mo₃Si(110)", "about": "Part of a network of reactions for the thermal atomic layer deposition of Mo3Si on itself. The slab was cut from the crystal at rev-vdW-DF2's lattice (a = 4.891 Å), and is 6.7 Å thick, with its lowest 44% of atoms held and Si outermost. In rev-vdW-DF2 it had the lowest surface energy of 15 endings of 5 low-index faces that aren't polar, each in its smallest cell, at chemical potentials midway between those of the film's equilibria with its two neighbouring solids. In rev-vdW-DF2's tests of this slab with Cl, CO and an adatom, a finer k-mesh than the energies' moved an energy of adsorption by up to 0.008 eV (0.5%), a wider cell (where the site was the same) by 0.005 eV (0.3%), and more held layers by 0.05 eV (3.1%), where the percentages are of those energies' mean size.", "method": "Plane-wave PAW DFT in our DFT code. rev-vdW-DF2 made the structures and vibrations, from starts that learned potentials proposed, and r²SCAN+rVV10, optB88-vdW and RPBE are single points on those structures. optB88-vdW is close kin to rev-vdW-DF2, so their agreement shows little, and RPBE has no dispersion, so it binds large fragments too weakly. A star marks what is adsorbed. Each fragment is alone in its cell on a clean face, where a film that grows is crowded and rough. Energies are electronic, with no zero-point energy unless they say so. The slab is Mo48Si24, with its lowest 32 atoms held, in a cell of 1.35 nm² by 22.5 Å, with a dipole correction. Its k-mesh is 2×2 shifted for structures and 3×3 shifted for energies, which are extrapolated from a Gaussian smearing of 0.2 eV. Each energy had a search for lower electronic states. rev-vdW-DF2's also tested for a magnet, and the other methods have spin only where it found one. Wavenumbers are with the slab held still, so by the reduced mass the stretch of a bond to one of its atoms is too low, by up to about half where that atom is much the lighter. Reactants and products are each at their lowest found, and apart, from runs that aren't among those timed here. Free molecules and solids were relaxed in rev-vdW-DF2 too, in cells and meshes of their own, and each method has one cutoff for them and the slab. Atoms count as bonded within 1.22 times the sum of their covalent radii plus 0.1 Å, and hollows of different stacking aren't told apart.", "search": "The learned potential PET-MAD began 18 scans and 40 guesses with the bonds half made, and refined the lowest, which it also tried at 24 other places. Another learned potential climbed from 32 copies of the lowest tops. DFT tried 4 of the lowest paths, and a lower one may exist. Moves between sites and conformers are taken to be faster than the step. One calculator jumped between all these structures, which is the likely cause of any warning on its trajectory's energy.", "known_errors": ["Against 15 barriers of small molecules on Ru, Rh, Ir and NiAl, derived from measurements (three are those of functionals that match molecular beams, one of them RPBE), the mean absolute error was 0.41 eV (46% of the mean size) in rev-vdW-DF2, 0.50 (55%) in r²SCAN+rVV10, 0.35 (39%) in optB88-vdW and 0.16 (18%) in RPBE. On average rev-vdW-DF2 put the 7 from the gas 0.56 eV (77%) too low, the 5 splittings on the surface 0.29 eV (31%) too low and the 3 recombinations 0.28 eV (22%) too high. In rev-vdW-DF2, 29 differences between them of over 0.2 eV (0.87 on average) were 58% off, and 86% had the right sign. So rev-vdW-DF2 missed our pass mark (0.2 eV and 25%, with differences under 50% off and 85% right in sign). RPBE met it. Trends between faces are barely tested. No measured case had a halogen, a precursor or a large ligand, or was on Mo or a silicide.", "A random 162 steps were searched again on PET-MAD alone, about three times as hard and from another seed. In rev-vdW-DF2 its top was over 0.1 eV lower (about 14% of a typical barrier) in 24, and that much higher in 11. Only 10 of the lower ones were converged saddles that lead to the products, and those were at most 0.5 eV lower.", "As a test of the program alone, VASP made r²SCAN+rVV10 single points on the same structures for 1099 steps of smaller fragments without spin. Its barriers differed from our DFT code's by a mean 0.004 eV (0.6% of their mean size), and by at most 0.03."], "outcome": "The top is a saddle that was converged on DFT's forces, with a negative curvature along its mode. DFT relaxations from its two sides gave the structures before and after it. Those could stop at 0.05 eV/Å, so either may be a shelf and no true minimum.", "top_above_the_reactants_eV": {"rev-vdW-DF2": 0.42, "r²SCAN+rVV10": 0.46, "optB88-vdW": 0.44, "RPBE": 0.31, "range": "0.15 eV, 37% of their mean size (0.04 eV without RPBE)"}, "top_above_the_free_molecule_eV": {"rev-vdW-DF2": -1.96, "r²SCAN+rVV10": -2.21, "optB88-vdW": -1.89, "RPBE": -1.35, "range": "0.86 eV, 46% of their mean size (0.32 eV without RPBE)", "signs": "agree"}, "reaction_energy_eV": {"rev-vdW-DF2": 0.01, "r²SCAN+rVV10": -0.02, "optB88-vdW": 0.05, "RPBE": -0.03, "range": "0.08 eV, of values near zero (0.07 eV without RPBE)", "signs": "too near zero to tell"}, "rates": {"about": "By transition-state theory, at kT/h over the highest in free energy of the top and the two sides, with no tunnelling, diffusion or count of equivalent paths. Where two fragments meet, a constant is per site, and is to be multiplied by both coverages. The adsorbate's atoms vibrate harmonically on a rigid slab, with imaginary modes and those under 50 cm⁻¹ raised to that, which understates the entropy of what is loosely bound.", "°C": [200, 300, 400], "forward": {"rev-vdW-DF2_zero_point_change_to_the_top_eV": -0.01, "rev-vdW-DF2_prefactor_over_the_top_at_300_°C_per_s": "3.9e+12", "log10_rate_constant_per_s": {"rev-vdW-DF2": [8.3, 9.1, 9.6], "r²SCAN+rVV10": [7.8, 8.7, 9.3], "optB88-vdW": [8.1, 8.9, 9.5], "RPBE": [9.5, 10.0, 10.4], "range": [1.7, 1.3, 1.1], "range_without_RPBE": [0.5, 0.4, 0.3]}}, "backward": {"rev-vdW-DF2_zero_point_change_to_the_top_eV": -0.01, "rev-vdW-DF2_prefactor_over_the_top_at_300_°C_per_s": "2.1e+12", "log10_rate_constant_per_s": {"rev-vdW-DF2": [8.0, 8.8, 9.3], "r²SCAN+rVV10": [7.3, 8.2, 8.8], "optB88-vdW": [8.2, 9.0, 9.5], "RPBE": [8.8, 9.5, 9.9], "range": [1.5, 1.3, 1.1], "range_without_RPBE": [0.9, 0.8, 0.7]}}, "from_the_gas": {"about": "Of an ideal gas that is trapped at every collision, and then either leaves or takes this step, on 15 sites a nm².", "collisions_per_site_and_s_at_10_Pa": [8100.0, 7400.0, 6800.0], "log10_chance_per_collision": {"rev-vdW-DF2": [0.0, 0.0, 0.0], "r²SCAN+rVV10": [0.0, 0.0, 0.0], "optB88-vdW": [0.0, 0.0, 0.0], "RPBE": [0.0, 0.0, 0.0], "range": [0.0, 0.0, 0.0], "range_without_RPBE": [0.0, 0.0, 0.0]}}}, "in_rev-vdW-DF2": {"apart": {"SiCl2*": "Cl to 1 Mo; Si to 2 Mo and 1 Si", "Cl*": "Cl to 1 Mo and 1 Si", "SiCl*": "Si to 2 Mo and 2 Si"}, "along_the_path": {"before": {"eV_against_the_top_on_the_structures_mesh": -0.01, "parting_Cl1–Si2_Å": 2.15, "bonded": "Si to 2 Mo and 2 Si"}, "top": {"eV_against_the_top_on_the_structures_mesh": 0.0, "parting_Cl1–Si2_Å": 2.25, "bonded": "Cl to 1 Si; Si to 2 Mo and 2 Si"}, "after": {"eV_against_the_top_on_the_structures_mesh": -0.4, "parting_Cl1–Si2_Å": 3.35, "bonded": "Cl to 1 Mo and 1 Si; Si to 2 Mo and 2 Si"}}, "at_the_top": {"bonds_to_the_slab_Å": {"Cl1–Si(s)": [2.63], "Si2–Mo(s)": [2.54, 2.56], "Si2–Si(s)": [2.6, 2.64]}, "own_bonds_Å": {"Cl1–Si2": 2.25, "Si2–Cl3": 2.1}, "bader_charge_e": -0.45, "bader_charges_e": {"Cl1": -0.67, "Si2": 0.94, "Cl3": -0.72}, "work_function_eV": {"clean": 4.7, "with_it": 5.19}, "d_band_centre_of_the_bonded_atoms_when_clean_eV": -0.28, "largest_move_of_a_slab_atom_Å": 0.1, "wavenumbers_cm-1": "22i 55 64 124 145 163 216 356 504", "structure_Å": "Cl1 0.00 0.00 2.61; Si2 -0.09 1.95 1.51; Cl3 -0.22 3.21 3.19; Si(s) -0.02 -0.15 -0.02; Mo(s) -1.61 1.85 -0.52; Mo(s) 1.48 2.09 -0.50; Si(s) -0.09 4.10 -0.03"}}, "notes": ["No barrier was sought between the gas and its adsorbed state."], "run_times": ["a search for a fragment's poses with the learned potential PET-MAD (75 atoms): 285 s on 16 vCPUs (AMD EPYC).", "a search for a step's saddles with the learned potential PET-MAD (75 atoms): 618 s on 16 vCPUs (AMD EPYC).", "rev-vdW-DF2 search for a saddle and its ends in our DFT code, with the learned potential PET-MAD choosing the steps, 2 runs (75 atoms): 459 to 772 s each on 16 vCPUs (AMD EPYC).", "rev-vdW-DF2 relaxation of a slab in our DFT code (72 atoms): 31 s on 16 vCPUs (AMD EPYC).", "rev-vdW-DF2 single point on a slab in our DFT code, with a search for lower electronic states, 3 runs (72 to 75 atoms): 19 to 264 s each on 16 vCPUs (AMD EPYC).", "r²SCAN+rVV10 single point on a slab in our DFT code, with a search for lower electronic states, 2 runs (72 to 75 atoms): 95 to 139 s each on 16 vCPUs (AMD EPYC).", "optB88-vdW single point on a slab in our DFT code, with a search for lower electronic states, 2 runs (72 to 75 atoms): 30 to 70 s each on 16 vCPUs (AMD EPYC).", "RPBE single point on a slab in our DFT code, with a search for lower electronic states, 2 runs (72 to 75 atoms): 39 to 49 s each on 16 vCPUs (AMD EPYC).", "searches for saddles and their ends with a learned potential, and not DFT (75 atoms): 20 s on one shared H100.", "rev-vdW-DF2 force constants of an adsorbate by finite differences in our DFT code (75 atoms): 303 s on 16 vCPUs (AMD EPYC)."]}